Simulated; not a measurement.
{"material": "A free film of antipolar orthorhombic (Pbca) HfO2 with (001) faces, 6 layers of cations thick, at its crystal's own lattice, bare, doped with 1 × (1 La for Hf and 1 interstitial H) in the cell", "series": ["A free film of HfO2, 6 layers of cations thick, with 4 in each, at its crystal's own lattice, doped with 1 × (1 La for Hf and 1 interstitial H) in the cell. What changes is the phase and its face.", "A free film of antipolar orthorhombic (Pbca) HfO2 with (001) faces, 6 layers of cations thick, at its crystal's own lattice, bare, doped with 1 × (a dopant's neutral group) in the cell. What changes is the dopant.", "A free film of a compound in the phase antipolar orthorhombic (Pbca) with (001) faces, 6 layers of cations thick, at its crystal's own lattice, bare, doped with 1 × (1 La for the host's cation and 1 interstitial H) in the cell. What changes is the compound."], "method": "Plane-wave PAW DFT in VASP 6.6.1, with static nuclei and a 600 eV cutoff, on a neutral periodic film of Hf23LaO48H with 14 Å of vacuum and a dipole correction. It was cut from the crystal's r²SCAN+rVV10 structure (indexed on a cell of 9.976, 5.215 and 5.042 Å at 90.0°, 90.0° and 90.0°), with a face of 5.215 × 9.976 Å at 90.0°. Energies are on a 2×1 k-mesh that is shifted off Γ. Levels are on a 2×2 one with Γ, which can miss a band's edge, and so are HSE06's energies, as differences from r²SCAN+rVV10's. One-shot HSE06 is HSE06's energy and levels on r²SCAN+rVV10's orbitals, without self-consistency. There is no vibrational energy, substrate or electrode. The cell has 24 cation sites, 4 in each layer, so the dopants aren't dilute. At each depth the learned potential PET-MAD, with an electrostatic term of ours, searched their sites and surroundings, from the undoped film's r²SCAN+rVV10 structure. Both faces are grooved, as each outer plane has only half of its cations, in ridges. The layers here are equal groups of cations in order of height, so the top one is the ridge and half of the plane under it, and the second has the rest of that plane and half of the next. The middle has that one's other half, so a dopant there can lie as near a face as one in the second layer. Depths count from halfway up the ridge. The dopants stay in the named layers of cations, or for an anion beside them, and anything that only balances their charge may lie about a layer further. The middle is only 2 layers under a face's, so it isn't the bulk. It is both central layers, which dopants may share, so the sign of the vacuum's step there can depend on which the search took. r²SCAN+rVV10 relaxed the lowest few, with every atom free and steps from PET-MAD, and the other functionals' values are single points on the lowest that keeps the phase, or failing that the lowest. For the solution energy the undoped film takes up 1 cation of hexagonal La2O3 and 0.5 H2O and gives off 1 cation of monoclinic HfO2, with molecules as free ones at 0 K. By our own mark, a doped film keeps its phase if the bonds of the half of its cations that lie furthest from the dopants are, as vectors, within 0.16 Å of the undoped film's on average.", "known_errors": ["r²SCAN+rVV10's segregation energies, against 4 estimated from annealed surfaces (Y in ZrO2 and Al2O3, Ca in MgO and Mg in Al2O3): 143% off on average (our mark is 50%), and 3 are too large in size; 4 of 4 have the right sign. This missed our marks. Their trends across dopants, and the solution energies, are unchecked.", "The crystals' ionisation energies in HSE06, one-shot or self-consistent, against 9 from photoemission on oxides and GaN: 7% off on average (our mark is 10%), and 3 are too large in size; the changes between them are 71% off (mark 50%), and 24 of 27 go the right way. This missed our marks.", "A search with twice the effort, from another seed, found a lower form, by over 0.05 eV a cell, in 3 of 35 of the dopants' depths that keep their phase. The largest gain was 1.05 eV a cell, or 70% of their mean solution energy.", "In PBEsol, Quantum ESPRESSO's energies for each area differ from VASP's by 1.1% on average, in 82 of our bare films.", "On average over the 348 of our bare HfO2 films that had both, one-shot HSE06 differs from self-consistent HSE06 by 0.3% in the energy for each area, +0.05 eV (+0.6%) in the ionisation energy and +0.13 eV (+2.5%) in the gap.", "Another code, our DFT code, with its own PAW files, puts the polar, antipolar and tetragonal crystals' r²SCAN+rVV10 energies over the monoclinic's within 2.1 meV per cation of VASP's, and within 3.5%.", "A dopant's own empty level may be further off. One-shot gaps are wider than self-consistent ones by 10% in TiO2, 32% in CeO2, and within 5% of them in our other compounds that had both.", "A doped film often has several nearly tied forms, and which is lowest can change the vacuum's step by 1 eV, or as much as its whole size."], "doubts": ["Some of these results are doubtful; see the notes after them."], "thickness_at_the_crystal's_density_nm": 1.51, "segregation_energy_eV_per_La": {"about": "The film's energy with the dopants there, over that with them in its middle.", "in the top layer": {"r²SCAN+rVV10": -2.792, "r²SCAN": -2.802, "PBEsol": -2.464, "LDA": -2.344, "one-shot HSE06": -2.678, "methods_agree_on_the_sign": "yes"}, "in the second layer": {"r²SCAN+rVV10": -1.103, "r²SCAN": -1.114, "PBEsol": -0.914, "LDA": -0.789, "one-shot HSE06": -1.047, "methods_agree_on_the_sign": "yes"}}, "about_the_edges": "Against the vacuum beside each face. The film's own edges are its last filled and first empty levels, wherever in the film they lie.", "the_undoped_film's_own_edges_eV": {"r²SCAN+rVV10": {"top": {"ionisation_energy": 7.08, "electron_affinity": 3.06}, "bottom": {"ionisation_energy": 7.08, "electron_affinity": 3.06}, "gap": 4.03}, "one-shot HSE06": {"top": {"ionisation_energy": 7.84, "electron_affinity": 2.62}, "bottom": {"ionisation_energy": 7.84, "electron_affinity": 2.62}, "gap": 5.22}}, "about_the_sites": "Coordinations are Hoppe's effective ones, with their weighted bond lengths, and charges are Bader's.", "with_the_dopants": {"in the top layer": {"search": "PET-MAD relaxed 573 starts, of which 0 left the phase, and r²SCAN+rVV10 relaxed 3. Of PET-MAD's starts, 1 came from the forms that like dopants or hosts take. The others ended +0.00 and +0.21 eV from this one.", "r²SCAN+rVV10_change_in_the_bonds_far_from_them_A": 0.0, "that_change_in_each_layer_from_the_top_A": [0.24, 0.06, 0.02, 0.01, 0.0, 0.0], "solution_energy_eV_per_La": {"r²SCAN+rVV10": -2.399, "r²SCAN": -2.3, "PBEsol": -2.117, "LDA": -2.381, "one-shot HSE06": -2.174, "methods_agree_on_the_sign": "yes"}, "change_from_the_undoped_film_in_the_top's_vacuum_over_the_bottom's_eV": {"r²SCAN+rVV10": -1.39, "r²SCAN": -1.39, "PBEsol": -1.31, "LDA": -1.32}, "the_film's_own_edges_eV": {"r²SCAN+rVV10": {"top": {"ionisation_energy": 5.69, "electron_affinity": 1.67}, "bottom": {"ionisation_energy": 7.08, "electron_affinity": 3.06}, "gap": 4.02}, "one-shot HSE06": {"top": {"ionisation_energy": 6.45, "electron_affinity": 1.27}, "bottom": {"ionisation_energy": 7.84, "electron_affinity": 2.67}, "gap": 5.17}}, "r²SCAN+rVV10_sites": [{"what": "La", "depth_under_the_top_layer_A": -1.48, "coordination": 5.5, "bond_A": 2.417, "bader_charge_e": 2.17}, {"what": "H", "depth_under_the_top_layer_A": -1.98, "distances_to_those_before_A": [3.11]}]}, "in the second layer": {"search": "PET-MAD relaxed 612 starts, of which 0 left the phase, and r²SCAN+rVV10 relaxed 3. Of PET-MAD's starts, 4 came from the forms that like dopants or hosts take. The others ended +0.06 and +0.09 eV from this one.", "r²SCAN+rVV10_change_in_the_bonds_far_from_them_A": 0.01, "that_change_in_each_layer_from_the_top_A": [0.35, 0.21, 0.04, 0.01, 0.0, 0.0], "solution_energy_eV_per_La": {"r²SCAN+rVV10": -0.71, "r²SCAN": -0.611, "PBEsol": -0.568, "LDA": -0.826, "one-shot HSE06": -0.544, "methods_agree_on_the_sign": "yes"}, "change_from_the_undoped_film_in_the_top's_vacuum_over_the_bottom's_eV": {"r²SCAN+rVV10": -0.99, "r²SCAN": -0.99, "PBEsol": -0.92, "LDA": -0.94}, "the_film's_own_edges_eV": {"r²SCAN+rVV10": {"top": {"ionisation_energy": 6.09, "electron_affinity": 2.13}, "bottom": {"ionisation_energy": 7.08, "electron_affinity": 3.12}, "gap": 3.96}, "one-shot HSE06": {"top": {"ionisation_energy": 6.85, "electron_affinity": 1.6}, "bottom": {"ionisation_energy": 7.84, "electron_affinity": 2.59}, "gap": 5.25}}, "r²SCAN+rVV10_sites": [{"what": "La", "depth_under_the_top_layer_A": 0.79, "coordination": 6.2, "bond_A": 2.43, "bader_charge_e": 2.15}, {"what": "H", "depth_under_the_top_layer_A": -1.09, "distances_to_those_before_A": [3.39]}]}, "in the middle": {"search": "PET-MAD relaxed 662 starts, of which 1 left the phase, and r²SCAN+rVV10 relaxed 3. Of PET-MAD's starts, 4 came from the forms that like dopants or hosts take. The others ended +0.05 and +0.14 eV from this one.", "r²SCAN+rVV10_change_in_the_bonds_far_from_them_A": 0.05, "that_change_in_each_layer_from_the_top_A": [0.33, 0.27, 0.18, 0.05, 0.02, 0.01], "solution_energy_eV_per_La": {"r²SCAN+rVV10": 0.393, "r²SCAN": 0.503, "PBEsol": 0.346, "LDA": -0.038, "one-shot HSE06": 0.504, "methods_agree_on_the_sign": "no"}, "change_from_the_undoped_film_in_the_top's_vacuum_over_the_bottom's_eV": {"r²SCAN+rVV10": -0.96, "r²SCAN": -0.97, "PBEsol": -0.89, "LDA": -0.89}, "the_film's_own_edges_eV": {"r²SCAN+rVV10": {"top": {"ionisation_energy": 6.12, "electron_affinity": 2.22}, "bottom": {"ionisation_energy": 7.09, "electron_affinity": 3.18}, "gap": 3.9}, "one-shot HSE06": {"top": {"ionisation_energy": 6.87, "electron_affinity": 1.81}, "bottom": {"ionisation_energy": 7.84, "electron_affinity": 2.78}, "gap": 5.06}}, "r²SCAN+rVV10_sites": [{"what": "La", "depth_under_the_top_layer_A": 3.57, "coordination": 7.1, "bond_A": 2.408, "bader_charge_e": 2.17}, {"what": "H", "depth_under_the_top_layer_A": 2.26, "distances_to_those_before_A": [2.59]}]}}, "r²SCAN+rVV10_structure_with_the_dopants_in_the_top_layer": {"cell_A": [[5.215, 0.0, 0.0], [0.0, 9.976, 0.0], [0.0, 0.0, 30.5]], "fractional_positions": {"O": "0.8124 0.8577 0.7700; 0.3674 0.7147 0.7690; 0.2298 0.0010 0.7065; 0.7230 0.4861 0.7043; 0.2181 0.4788 0.7031; 0.7166 0.0145 0.7010; 0.7090 0.7529 0.6870; 0.2156 0.7467 0.6865; 0.1203 0.2076 0.6437; 0.6229 0.2873 0.6420; 0.2700 0.9740 0.6210; 0.7698 0.5237 0.6208; 0.2461 0.4757 0.6199; 0.7444 0.0219 0.6191; 0.8870 0.7914 0.6009; 0.3869 0.7063 0.5999; 0.3837 0.2080 0.5599; 0.8842 0.2903 0.5595; 0.2484 0.9760 0.5386; 0.7488 0.5227 0.5383; 0.2714 0.4758 0.5375; 0.7723 0.0225 0.5373; 0.1360 0.7097 0.5165; 0.6365 0.7889 0.5164; 0.6338 0.2898 0.4772; 0.1343 0.2089 0.4772; 0.2724 0.9757 0.4559; 0.7720 0.5231 0.4558; 0.2486 0.4763 0.4549; 0.7485 0.0224 0.4549; 0.3837 0.7086 0.4335; 0.8840 0.7902 0.4333; 0.8886 0.2940 0.3943; 0.3887 0.2046 0.3943; 0.2436 0.9736 0.3738; 0.7436 0.5249 0.3738; 0.7707 0.0225 0.3725; 0.2706 0.4761 0.3725; 0.1191 0.7075 0.3489; 0.6190 0.7911 0.3488; 0.6982 0.2546 0.3106; 0.1981 0.2438 0.3106; 0.2152 0.9856 0.2907; 0.7152 0.5127 0.2907; 0.7355 0.0014 0.2877; 0.2356 0.4970 0.2876; 0.2997 0.2037 0.2301; 0.7995 0.2943 0.2300", "H": "0.9149 0.9366 0.7647", "La": "0.9822 0.6309 0.7482", "Hf": "0.4811 0.8577 0.7296; 0.4703 0.5900 0.6660; 0.9732 0.9003 0.6641; 0.9669 0.3904 0.6612; 0.4681 0.1098 0.6599; 0.0417 0.1156 0.5800; 0.5437 0.3837 0.5799; 0.0470 0.6200 0.5785; 0.5455 0.8770 0.5781; 0.4753 0.1129 0.4978; 0.9752 0.3858 0.4976; 0.4754 0.6126 0.4957; 0.9762 0.8859 0.4956; 0.0458 0.1211 0.4152; 0.5457 0.3775 0.4151; 0.5435 0.8833 0.4133; 0.0434 0.6154 0.4133; 0.9682 0.8899 0.3317; 0.4683 0.6086 0.3317; 0.4706 0.0890 0.3289; 0.9707 0.4095 0.3289; 0.9835 0.1519 0.2615; 0.4835 0.3464 0.2615"}}, "notes_on_the_results": {"doubts": ["With the dopants in the second layer, the H has ended at the top face, so the values there include its own segregation.", "With the dopants in the middle, the bonds of a face's layer change by 0.33 Å, though the film passes our mark, so the values that count from it include that rearrangement."]}, "run_times": ["a crystal's r²SCAN+rVV10 relaxation in VASP, with steps from PET-MAD, 2 runs (12 to 24 atoms): 473 to 482 s each on 16 vCPUs (AMD EPYC).", "a search of the faces with the learned potential PET-MAD, 2 runs (72 atoms): 271 to 755 s each on 16 vCPUs (AMD EPYC, Intel Xeon).", "a film's r²SCAN+rVV10 relaxation in VASP, with steps from PET-MAD, 17 runs (72 to 73 atoms): 719 to 2,406 s each on 16 vCPUs (AMD EPYC, Intel Xeon).", "a search of the dopants' sites with the learned potential PET-MAD, 12 runs (73 atoms): 196 to 352 s each on 32 vCPUs (AMD EPYC, Intel Xeon).", "a search of the dopants' sites with the learned potential PET-MAD, 5 runs (73 atoms): 22 to 77 s each on 8 vCPUs (AMD EPYC, Intel Xeon).", "a film's single points in VASP, in r²SCAN+rVV10, r²SCAN, PBEsol and the LDA, with Bader's charges by critic2, 4 runs (72 to 73 atoms): 1,532 to 2,048 s each on 16 vCPUs (AMD EPYC, Intel Xeon).", "a film's one-shot HSE06 single point in VASP, after one in r²SCAN+rVV10, 4 runs (72 to 73 atoms): 1,151 to 2,026 s each on 32 vCPUs (AMD EPYC).", "a crystal's single points in VASP, in r²SCAN+rVV10, r²SCAN, PBEsol and the LDA, with Bader's charges by critic2, 2 runs (5 to 24 atoms): 186 to 298 s each on 8 vCPUs (AMD EPYC).", "a crystal's one-shot HSE06 single point in VASP, after one in r²SCAN+rVV10 (24 atoms): 265 s on 16 vCPUs (Intel Xeon).", "a crystal's r²SCAN+rVV10 relaxation in VASP, with steps from PET-MAD (5 atoms): 461 s on 8 vCPUs (AMD EPYC).", "a crystal's one-shot HSE06 single point in VASP, after one in r²SCAN+rVV10, 2 runs (5 to 12 atoms): 135 to 155 s each on 8 vCPUs (AMD EPYC).", "a crystal's single points in VASP, in r²SCAN+rVV10, r²SCAN, PBEsol and the LDA, with Bader's charges by critic2 (12 atoms): 176 s on 16 vCPUs (AMD EPYC).", "a molecule's r²SCAN+rVV10 relaxation in VASP, and its single points in the other functionals (3 atoms): 457 s on 16 vCPUs (AMD EPYC)."]}